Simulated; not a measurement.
{"formula": "Ba2EuNpO6", "space_group": "P-1", "property": "magnetic ground state among collinear orders", "method": {"name": "r²SCAN+U (U = 1 eV on Np)", "program": "dft", "known_error": "Our tests don't give its error for the magnetic order of a compound of Np or Pu, and it can choose the wrong order, or give one to a crystal that really has none. Its competing phases and elements may have used any of our builds. Put on one zero, their energies agreed within 0.13 meV per atom in nine of ten, but about one magnetic run in fifty ended in another state."}, "notes": ["The moments are spins alone, and a site's is that within a sphere whose radius is about 0.4 of its atom's shortest bond.", "A label such as Eu1 counts that element's sites, in the structure's order.", "The values with spin–orbit coupling rest on a further run, with no atom moved and the spins started along c. All the others leave it out. A small change in an actinide's spin doesn't show that the coupling matters little.", "r²SCAN can make the volume of a compound of divalent Eu 5% too small. It also binds trivalent Eu too weakly, by about 0.6 eV for each Eu atom beyond its usual error, in our test against measurement.", "The moments on neptunium are the spins alone, without the orbital moment, which opposes the spin and is usually as large or larger. The real moments on neptunium, and their order, may be quite different, or they may vanish.", "With a U, an order of the f orbitals can distort a crystal far more than it really does."], "caution": "Some of these results are doubtful; see the notes after them.", "structure": {"cell": {"a": 6.201, "b": 6.226, "c": 8.763, "alpha": 90.4, "beta": 90.12, "gamma": 90.03}, "sites": [["Ba", "2i", 0.0226, 0.5034, 0.2537], ["Ba", "2i", 0.4747, 0.0067, 0.7461], ["Eu", "1a", 0, 0, 0], ["Eu", "1h", 0.5, 0.5, 0.5], ["Np", "1b", 0, 0, 0.5], ["Np", "1e", 0.5, 0.5, 0], ["O", "2i", 0.0239, 0.9201, 0.7398], ["O", "2i", 0.204, 0.2727, 0.5361], ["O", "2i", 0.2407, 0.295, 0.9571], ["O", "2i", 0.2739, 0.7961, 0.457], ["O", "2i", 0.2927, 0.7555, 0.0404], ["O", "2i", 0.4853, 0.4246, 0.231]], "relaxed_in": "r²SCAN+U (U = 1 eV on Np)", "starting_structure": "a guess, made by putting other elements into another crystal's structure, and relaxing or resizing it with learned potentials"}, "values": {"magnetic_order": "ferrimagnetic", "kind_of_order_is_decided_in_this_method": false, "net_moment_μB_per_formula_unit": 0.46, "magnetisation_T": 0.032, "site_moments_μB": {"Eu1": -6.28, "Eu2": 6.25, "Np1": 1.86, "Np2": -1.12, "O6": 0.04, "O5": 0.07, "O2": -0.06, "O3": 0.07, "O4": -0.06}, "spin_polarisation_at_fermi_level_percent": -4, "with_spin_orbit": {"sizes_of_spin_moments_μB": {"Eu": 6.23, "Np": {"from": 1.03, "to": 1.72}}, "net_spin_moment_μB_per_formula_unit": 0.43}, "without_it_on_the_same_k_points": {"sizes_of_spin_moments_μB": {"Eu": 6.26, "Np": {"from": 1.12, "to": 1.86}}, "net_spin_moment_μB_per_formula_unit": 0.46}, "list_of_orders": [{"order": "the ground state's order (spins opposed in all of the Np1–Np2 pairs at 6.19 Å, none of the Np1–Np1 pairs at 6.23 Å and all of the Eu1–Eu2 pairs at 6.19 Å)", "energy_meV_per_magnetic_atom": -3.6}, {"order": "spins opposed in half of the Np1–Np2 pairs at 6.19 Å, none of the Np1–Np1 pairs at 6.23 Å and half of the Eu1–Eu2 pairs at 6.19 Å", "energy_meV_per_magnetic_atom": -2.1}, {"order": "spins opposed in half of the Np1–Np2 pairs at 6.19 Å, all of the Np1–Np1 pairs at 6.23 Å and half of the Eu1–Eu2 pairs at 6.19 Å", "energy_meV_per_magnetic_atom": -2.0}, {"order": "spins opposed in none of the Np1–Np2 pairs at 6.19 Å, none of the Np1–Np1 pairs at 6.23 Å and all of the Eu1–Eu2 pairs at 6.19 Å", "energy_meV_per_magnetic_atom": 0}, {"order": "Eu opposed to Np", "energy_meV_per_magnetic_atom": 8.7}]}, "ground_state": {"method": "r²SCAN+U", "program": "dft", "energy_above_hull_meV_per_atom": 0}, "notes_on_the_results": {"notes": ["By their coarse meshes of k-points, the list's energies can be several meV off.", "The polarisation is averaged over about 0.1 eV, and is negative since it favours the minority spin.", "The crystal's relaxation began in space group P2_1/c with 20 atoms in the primitive cell, and didn't keep that symmetry.", "One structure of this formula that might lie lower, Ba₂EuNpO₆ (structure by analogy, space group P2_1/c, with 20 atoms in its primitive cell), went uncalculated, so the energy above the hull may be too low.", "Its Eu has a moment of about 6 μB, which marks it as trivalent, or nearly so. The real trivalent ion has no moment in its ground state, since its orbital moment, which is left out here, cancels its spin. r²SCAN+U also puts its one empty majority-spin 4f level at or just above the Fermi level, which closes any real gap or makes it far too narrow.", "The magnetic order is undecided, since the lowest states are too close to rank with confidence. One of them has opposed spins and no net moment, and the values are for another. Np spins are opposed in all of the Np1–Np2 pairs at 6.19 Å and in none of the Np1–Np1 pairs at 6.20 Å. Eu spins are opposed in all of the Eu1–Eu2 pairs at 6.19 Å and in none of the Eu1–Eu1 pairs at 6.20 Å.", "This is the lowest state found from 35 collinear starts. The list's distances and energies, per Eu or Np atom, are from rougher runs with fewer k-points, on the structure relaxed from parallel spins. With the full k-points, and relaxed only where that promised a gain, this state lies 3.4 meV per Eu or Np atom below the state that parallel spins led to. Relaxing this order promised next to no gain, so its structure is the one to which the parallel start relaxed. Some spins of a parallel start turned over by themselves, so there is no relaxed parallel state to compare with. The list leaves out further states, from −1.4 up.", "The electrons with a U may settle in several states, and this is the lowest that a search found in this cell. The orbitals with a U have less symmetry than the starting structure, and the atoms were free to follow.", "The minority spin has a gap of 0.47 eV, with the Fermi level within 0.05 eV of its lower edge. r²SCAN puts europium's filled 4f states too high, which often closes a gap, and then makes its magnetic order and spin polarisation unreliable. In that functional the crystal's electrons nearly fill whole bands, so the real one may well be a semiconductor."]}}